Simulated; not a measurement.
{"step": "CHCCHCHCHO* → CHCCHCHCO* + H*", "face": "Pt(111)", "about": "Part of a network of reactions for the thermal atomic layer deposition of Pt on itself. The slab was cut from the crystal at rev-vdW-DF2's lattice (a = 3.954 Å), and is 6.8 Å thick, with its lowest 50% of atoms held. In rev-vdW-DF2's tests of this slab with Cl, CO and an adatom, a finer k-mesh than the energies' moved an energy of adsorption by up to 0.02 eV (1.5%), a wider cell (where the site was the same) by 0.03 eV (1.7%), and more held layers by 0.04 eV (2.7%), where the percentages are of those energies' mean size.", "method": "Plane-wave PAW DFT in our DFT code. rev-vdW-DF2 made the structures and vibrations, from starts that learned potentials proposed, and r²SCAN+rVV10, optB88-vdW and RPBE are single points on those structures. optB88-vdW is close kin to rev-vdW-DF2, so their agreement shows little, and RPBE has no dispersion, so it binds large fragments too weakly. A star marks what is adsorbed. Each fragment is alone in its cell on a clean face, where a film that grows is crowded and rough. Energies are electronic, with no zero-point energy unless they say so. The slab is Pt76, with its lowest 38 atoms held, in a cell of 1.29 nm² by 22.5 Å, with a dipole correction. Its k-mesh is 2×2 shifted for structures and 3×3 shifted for energies, which are extrapolated from a Gaussian smearing of 0.2 eV. Each energy had a search for lower electronic states. rev-vdW-DF2's also tested for a magnet, and the other methods have spin only where it found one. Wavenumbers are with the slab held still, so by the reduced mass the stretch of a bond to one of its atoms is too low, by up to about half where that atom is much the lighter. Reactants and products are each at their lowest found, and apart, from runs that aren't among those timed here. Free molecules and solids were relaxed in rev-vdW-DF2 too, in cells and meshes of their own, and each method has one cutoff for them and the slab. Atoms count as bonded within 1.22 times the sum of their covalent radii plus 0.1 Å, and hollows of different stacking aren't told apart.", "search": "The learned potential PET-MAD began 18 scans and 40 guesses with the bonds half made, and refined the lowest, which it also tried at 24 other places. Another learned potential climbed from 32 copies of the lowest tops. DFT tried 3 of the lowest paths, and a lower one may exist. Moves between sites and conformers are taken to be faster than the step. One calculator jumped between all these structures, which is the likely cause of any warning on its trajectory's energy.", "known_errors": ["Against 15 barriers of small molecules on Ru, Rh, Ir and NiAl, derived from measurements (three are those of functionals that match molecular beams, one of them RPBE), the mean absolute error was 0.41 eV (46% of the mean size) in rev-vdW-DF2, 0.50 (55%) in r²SCAN+rVV10, 0.35 (39%) in optB88-vdW and 0.16 (18%) in RPBE. On average rev-vdW-DF2 put the 7 from the gas 0.56 eV (77%) too low, the 5 splittings on the surface 0.29 eV (31%) too low and the 3 recombinations 0.28 eV (22%) too high. In rev-vdW-DF2, 29 differences between them of over 0.2 eV (0.87 on average) were 58% off, and 86% had the right sign. So rev-vdW-DF2 missed our pass mark (0.2 eV and 25%, with differences under 50% off and 85% right in sign). RPBE met it. Trends between faces are barely tested. No measured case had a halogen, a precursor or a large ligand, or was on Mo or a silicide.", "A random 162 steps were searched again on PET-MAD alone, about three times as hard and from another seed. In rev-vdW-DF2 its top was over 0.1 eV lower (about 14% of a typical barrier) in 24, and that much higher in 11. Only 10 of the lower ones were converged saddles that lead to the products, and those were at most 0.5 eV lower.", "As a test of the program alone, VASP made r²SCAN+rVV10 single points on the same structures for 1099 steps of smaller fragments without spin. Its barriers differed from our DFT code's by a mean 0.004 eV (0.6% of their mean size), and by at most 0.03."], "outcome": "The top is a saddle that was converged on DFT's forces, with a negative curvature along its mode. DFT relaxations from its two sides gave the structures before and after it. Those could stop at 0.05 eV/Å, so either may be a shelf and no true minimum.", "top_above_the_reactants_eV": {"rev-vdW-DF2": 0.44, "r²SCAN+rVV10": 0.49, "optB88-vdW": 0.5, "RPBE": 0.34, "range": "0.16 eV, 36% of their mean size (0.06 eV without RPBE)"}, "top_above_the_free_molecule_eV": {"rev-vdW-DF2": -2.85, "r²SCAN+rVV10": -3.49, "optB88-vdW": -2.54, "RPBE": -1.09, "range": "2.40 eV, 96% of their mean size (0.95 eV without RPBE)", "signs": "agree"}, "reaction_energy_eV": {"rev-vdW-DF2": -0.72, "r²SCAN+rVV10": -0.79, "optB88-vdW": -0.62, "RPBE": -0.81, "range": "0.19 eV, 26% of their mean size (0.17 eV without RPBE)", "signs": "agree"}, "rates": {"about": "By transition-state theory, at kT/h over the highest in free energy of the top and the two sides, with no tunnelling, diffusion or count of equivalent paths. Where two fragments meet, a constant is per site, and is to be multiplied by both coverages. The adsorbate's atoms vibrate harmonically on a rigid slab, with imaginary modes and those under 50 cm⁻¹ raised to that, which understates the entropy of what is loosely bound.", "°C": [200, 300, 400], "forward": {"rev-vdW-DF2_zero_point_change_to_the_top_eV": -0.15, "rev-vdW-DF2_prefactor_over_the_top_at_300_°C_per_s": "1.1e+13", "log10_rate_constant_per_s": {"rev-vdW-DF2": [9.9, 10.5, 10.9], "r²SCAN+rVV10": [9.4, 10.1, 10.6], "optB88-vdW": [9.2, 9.9, 10.5], "RPBE": [10.9, 11.3, 11.6], "range": [1.7, 1.4, 1.1], "range_without_RPBE": [0.7, 0.6, 0.4]}}, "backward": {"rev-vdW-DF2_zero_point_change_to_the_top_eV": -0.02, "rev-vdW-DF2_prefactor_over_the_top_at_300_°C_per_s": "9.7e+12", "log10_rate_constant_per_s": {"rev-vdW-DF2": [0.8, 3.0, 4.5], "r²SCAN+rVV10": [-0.5, 1.9, 3.6], "optB88-vdW": [1.2, 3.3, 4.7], "RPBE": [0.9, 3.0, 4.5], "range": [1.7, 1.4, 1.1], "range_without_RPBE": [1.7, 1.4, 1.1]}}, "from_the_gas": {"about": "Of an ideal gas that is trapped at every collision, and then either leaves or takes this step, on 15 sites a nm².", "collisions_per_site_and_s_at_10_Pa": [9000.0, 8200.0, 7600.0], "log10_chance_per_collision": {"rev-vdW-DF2": [0.0, 0.0, 0.0], "r²SCAN+rVV10": [0.0, 0.0, 0.0], "optB88-vdW": [0.0, 0.0, 0.0], "RPBE": [0.0, 0.0, 0.0], "range": [0.0, 0.0, 0.0], "range_without_RPBE": [0.0, 0.0, 0.0]}}}, "in_rev-vdW-DF2": {"apart": {"CHCCHCHCHO*": "C to 2 Pt (×2); C to 1 Pt (×2); O to 1 Pt", "CHCCHCHCO*": "C to 2 Pt (×2); C to 1 Pt (×3)", "H*": "H to 3 Pt"}, "along_the_path": {"before": {"eV_against_the_top_on_the_structures_mesh": -0.33, "parting_C8–H9_Å": 1.13, "bonded": "C to 2 Pt (×2); C to 1 Pt (×2)"}, "top": {"eV_against_the_top_on_the_structures_mesh": 0.0, "parting_C8–H9_Å": 1.52, "bonded": "C to 2 Pt (×2); C to 1 Pt (×3); H to 1 Pt"}, "after": {"eV_against_the_top_on_the_structures_mesh": -0.88, "parting_C8–H9_Å": 4.06, "bonded": "C to 2 Pt (×2); C to 1 Pt (×3); H to 3 Pt"}}, "at_the_top": {"bonds_to_the_slab_Å": {"C1–Pt(s)": [2.06, 2.12], "C3–Pt(s)": [1.96, 2.5], "C4–Pt(s)": [2.15], "C6–Pt(s)": [2.12], "C8–Pt(s)": [2.36], "H9–Pt(s)": [1.65]}, "own_bonds_Å": {"C1–C3": 1.43, "C3–C4": 1.45, "C4–C6": 1.51, "C6–C8": 1.49, "C8–O10": 1.19}, "bader_charge_e": -0.11, "bader_charges_e": {"C1": -0.13, "C3": -0.13, "C4": -0.02, "C6": -0.02, "C8": 0.96, "O10": -1.05}, "work_function_eV": {"clean": 5.95, "with_it": 5.34}, "d_band_centre_of_the_bonded_atoms_when_clean_eV": -2.18, "largest_move_of_a_slab_atom_Å": 0.3, "wavenumbers_cm-1": "626i 81 126 178 269 341 368 390 436 467 496 559 592 618 652 739 832 912 949 972 1028 1045 1190 1230 1333 1724 1810 2959 2977 3007", "structure_Å": "C1 0.00 0.00 1.59; H2 0.24 -0.48 2.55; C3 -0.39 1.37 1.48; C4 0.07 2.65 1.98; H5 0.86 2.65 2.75; C6 -0.93 3.78 2.02; H7 -1.78 3.61 2.69; C8 -0.38 5.15 2.24; H9 1.02 5.33 1.70; O10 -0.67 5.98 3.04; Pt(s) -0.98 -1.32 0.26; Pt(s) 1.40 0.12 0.09; Pt(s) -1.61 1.35 -0.06; Pt(s) 0.97 2.90 0.04; Pt(s) -1.72 4.09 0.08; Pt(s) 0.58 5.74 0.17"}}, "notes": ["No barrier was sought between the gas and its adsorbed state."], "run_times": ["a search for a fragment's poses with the learned potential PET-MAD (86 atoms): 1,119 s on 16 vCPUs (Intel Xeon).", "a search for a step's saddles with the learned potential PET-MAD (86 atoms): 675 s on 16 vCPUs (AMD EPYC).", "rev-vdW-DF2 search for a saddle and its ends in our DFT code, with the learned potential PET-MAD choosing the steps (86 atoms): 1,897 s on 16 vCPUs (Intel Xeon).", "rev-vdW-DF2 relaxation of a slab in our DFT code (76 atoms): 85 s on 16 vCPUs (Intel Xeon).", "rev-vdW-DF2 single point on a slab in our DFT code, with a search for lower electronic states, 3 runs (76 to 86 atoms): 46 to 507 s each on 16 vCPUs (AMD EPYC, Intel Xeon).", "r²SCAN+rVV10 single point on a slab in our DFT code, with a search for lower electronic states, 2 runs (76 to 86 atoms): 208 to 220 s each on 16 vCPUs (AMD EPYC).", "optB88-vdW single point on a slab in our DFT code, with a search for lower electronic states, 2 runs (76 to 86 atoms): 71 to 85 s each on 16 vCPUs (AMD EPYC).", "RPBE single point on a slab in our DFT code, with a search for lower electronic states, 2 runs (76 to 86 atoms): 69 to 78 s each on 16 vCPUs (AMD EPYC).", "searches for saddles and their ends with a learned potential, and not DFT (86 atoms): 17 s on one shared H100.", "rev-vdW-DF2 force constants of an adsorbate by finite differences in our DFT code, 2 runs (86 atoms): 649 to 1,059 s each on 16 vCPUs (AMD EPYC, Intel Xeon)."]}